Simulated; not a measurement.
{"formula": "In3GaF6", "space_group": "Fmmm", "property": "relaxed structure and formation energy", "method": {"name": "r²SCAN", "program": "dft", "known_error": "On oxides and halides in our tests, it missed measured formation enthalpies by 0.07 eV per atom and volumes by 1% on average. Its competing phases and elements may have used any of our builds. Put on one zero, their energies agreed within 0.13 meV per atom in nine of ten, but about one magnetic run in fifty ended in another state."}, "notes": ["The hull is built from a list of measured and predicted phases of these elements, in the same method. Most of those were relaxed by a learned potential and then loosely by DFT, which in a few left the potential's cell as it was.", "A label such as In1 counts that element's sites, in the structure's order.", "The formation energy is relative to tetragonal In, α-Ga and F₂ molecules.", "The gap of a halide in r²SCAN is typically 25 to 35% too narrow, by our tests."], "caution": "Some of these results are doubtful; see the notes after them.", "values": {"formation_energy_eV_per_atom": -2.192, "energy_above_hull_meV_per_atom": 96, "cohesive_energy_eV_per_atom": 3.72, "band_gap_eV": 1.36, "gap_is_direct": false, "least_direct_gap_eV": 1.38, "density_g_per_cm3": 4.94, "volume_Å3_per_atom": 17.76, "magnetic_order": "none", "dimensions_of_bonding": 3, "is_polar": false, "nearest_neighbours_Å": {"Ga–F": 1.89, "In–F": 2.59}, "neighbours": {"In1": "6 F (2 at 2.59 and 4 at 2.73 Å)", "In2": "4 F at 2.65 Å [InF₄, with angles of 65, 120 and 158°]", "Ga": "6 F (2 at 1.89 and 4 at 1.90 Å) [GaF₆ octahedron]", "F1": "1 Ga at 1.89 Å and 1 In at 2.59 Å (Ga–F–In 180°)", "F2": "1 Ga at 1.90 Å and 3 In (2 at 2.65 and 1 at 2.73 Å)"}, "shortest_distances_of_other_pairs_Å": {"In–In": 3.72, "In–Ga": 3.72}, "lowest_mixture_of_other_formulas": [{"formula": "InGaF6", "space_group": "R-3", "share_of_atoms": 0.8, "formation_energy_eV_per_atom": -2.859, "structure_is_from": "Alexandria"}, {"formula": "In", "share_of_atoms": 0.2}], "energy_above_that_mixture_meV_per_atom": 96}, "structure": {"cell": {"a": 7.45, "b": 8.954, "c": 10.651}, "sites": [["In", "4a", 0, 0, 0], ["In", "8f", 0.25, 0.25, 0.25], ["Ga", "4b", 0, 0, 0.5], ["F", "8h", 0, 0.2887, 0], ["F", "16n", 0.1813, 0, 0.3739]], "relaxed_in": "r²SCAN", "before_relaxation": {"source": "a calculated one from the Alexandria database", "space_group": "Fmmm", "cell": {"a": 7.641, "b": 9.041, "c": 10.91}, "sites": [["In", "4a", 0, 0, 0], ["In", "8f", 0.25, 0.25, 0.25], ["Ga", "4b", 0, 0, 0.5], ["F", "8h", 0, 0.2875, 0], ["F", "16n", 0.1806, 0, 0.3746]]}}, "notes_on_the_results": {"notes": ["A learned potential took the relaxation's first steps, and DFT finished it. Its relaxation looked for no distortion of lower symmetry, except any that an order of spins or orbitals brings. A separate calculation of its harmonic phonons, in the same method, gave an imaginary mode. That may mean that the crystal would distort at 0 K. These values are for the structure as given.", "Through its 6 F, In1 shares edges with 2 Ga, and corners with 8 In (In–F–In 94°) and 2 Ga. Through its 4 F, In2 shares edges with 2 In, and corners with 4 In (In–F–In 94°) and 4 Ga. Through its 6 F, Ga shares edges with 2 In, and corners with 10 In.", "Another structure of this formula, one built by analogy with a form of Tl₃GaF₆, in space group Fm-3m, lies 6 meV per atom above the crystal.", "No moments survive from a start with parallel spins.", "The band gap is indirect, from Γ to a point near k = (0, 0.27, 1). The least direct gap lies at the zone-boundary point k = (0, 0, 1). Here k is in the reciprocal axes of the conventional cell."]}, "run_times": {"relaxation_and_ground_state": ["The learned potential PET-MAD, first guess at the structure, which DFT may not use (10 atoms): 10 s on 4 vCPUs (Intel Xeon).", "r²SCAN single point (10 atoms, 4×4×4 k-mesh, spin-polarised): 11 s on 4 vCPUs (AMD EPYC).", "r²SCAN relaxation (10 atoms, 4×4×4 k-mesh, 6 steps): 12 s on 4 vCPUs (AMD EPYC).", "r²SCAN relaxation (10 atoms, 200 k-points, 2 steps): 8 s on 16 vCPUs (AMD EPYC).", "r²SCAN single point with band energies, 2 runs (10 atoms, 4×4×4 k-mesh): 8 s (bands at 15 k-points) and 10 s (bands at 67 k-points) on 4 vCPUs (AMD EPYC).", "Together these used 5.5 vCPU-minutes."]}}